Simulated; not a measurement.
{"formula": "NdNiAl4", "space_group": "Cmcm", "property": "vacancy", "of": {"defect": "Nd vacancy", "charge": 0}, "method": {"name": "r²SCAN supercell, relaxed in a fixed cell", "program": "our DFT code", "known_error": "In 25 pure metals the vacancy's energy was 0.3 eV from the measured one on average and up to 1.1 eV off; no alloy or metallic compound was checked, and of magnetic compounds only two oxides, whose O vacancies were 0.3 and 0.9 eV too high."}, "notes": ["It is in a supercell of 48 atoms that repeats every 10.0 Å.", "The 4f electrons of Nd are held in the core, so their moments are left out, and their number can't change beside a vacancy.", "In the compound the chemical potential of Nd is at most its element's, and wherever it is lower, the vacancy costs less by as much.", "The remaining notes are on the crystal's structure and ground state.", "Nd is calculated as trivalent, with its 4f electrons held in the core, so their moment and levels are left out. Its PAW file is pslibrary's, regenerated with an added f projector that was set by agreement with VASP."], "caution": "The crystal's structure or ground state is in some doubt; see the notes after the results.", "structure": {"cell": {"a": 4.101, "b": 15.723, "c": 6.607}, "sites": [["Nd", "4c", 0, 0.3859, 0.25], ["Ni", "4c", 0, 0.7255, 0.25], ["Al", "4a", 0, 0, 0], ["Al", "4c", 0, 0.5799, 0.25], ["Al", "8f", 0, 0.192, 0.0539]], "relaxed_in": "r²SCAN", "starting_structure": "a calculated one from the Materials Project"}, "values": {"formation_energy_with_its_atom_put_in_its_element_eV": 3.55, "the_same_with_no_atom_moved_eV": 3.93, "element_as": "double hcp Nd (space group P6_3/mmc)", "change_of_net_moment_without_4f_moments_muB": 0.0}, "ground_state": {"method": "r²SCAN", "program": "our DFT code", "energy_above_hull_meV_per_atom": 5, "magnetic_order_without_4f_moments": "none"}, "notes_on_the_results": {"notes": ["Relaxing moves the nearest atoms: 13 Al by 0.10 Å inwards on average; 2 Ni by 0.06 Å outwards.", "A learned potential (PET-OMat) gave DFT its first guess, and found no other low minimum by pushing the atoms around this vacancy.", "The remaining notes are on the crystal's structure and ground state.", "Learned potentials relaxed some other structures of this formula and put them higher, and DFT didn't calculate them, so one may still be lower."]}, "run_times": {"this_property": ["The learned potential PET-OMat, relaxations of a supercell with a vacancy (47 atoms, 1 defect position): 38 s on 16 vCPUs (AMD EPYC).", "Our DFT code, r²SCAN relaxation in a fixed cell, 2 runs (24 k-points, 4 steps): 32 s (47 atoms) and 36 s (48 atoms) on 16 vCPUs (Intel Xeon).", "Our DFT code, r²SCAN single point, 4 runs: from 56 s (47 atoms, 24 k-points, spin-polarised) to 82 s (47 atoms, 180 k-points) on 16 vCPUs, summing to 4.8 min.", "Our DFT code, r²SCAN single point, 2 runs: 12 s (12 atoms, 96 k-points) and 35 s (47 atoms, 24 k-points) on 4 vCPUs.", "Together these used 1.8 vCPU-hours.", "Its runs, timed or not, include those on the perfect crystal, but not any shared ones behind its element's energy."]}}